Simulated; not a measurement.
{"formula": "ZnMoN2", "space_group": "P6_3mc", "property": "Seebeck coefficient against doping and temperature", "of": {"carriers": "holes"}, "method": {"name": "Boltzmann equation at a constant relaxation time, on HSE06's bands with spin–orbit coupling, as our own script fitted them to its levels and r²SCAN's", "program": "The DFT code and BoltzTraP2 26.3.1", "known_error": "In our tests on five undoped semimetals at 300 K, it had the wrong sign in two, and missed the measured coefficients by 8 to 79 μV/K, while it gave another, Fe₂VAl, a false gap of about 1 eV. In later tests with the DFT code on ScAs and WSi₂, whose bands overlap by over 1 eV, it had the right signs, and missed their small coefficients by up to 7 μV/K. In our tests on 16 doped crystals with gaps under 1 eV in r²SCAN, it missed 66 measured coefficients by 20 μV/K in the median, and nine in ten by under 70. Our checks add no k-points between the lines that a note describes, so a value can occasionally be off by several times what they show, above all where many bands cross near an edge, as in a supercell."}, "notes": ["Each mass is that of one parabolic band with as many holes and the same conductivity or Seebeck coefficient. Those are of the holes alone, and count the undoped crystal's own among them.", "The values without an axis are for grains of all orientations side by side.", "While one sign of carrier conducts, the coefficient depends on how the relaxation time changes with energy, and not on its length. The second set of values has scattering in proportion to the density of states, which in doped crystals missed measurements by more, nearly always falling short, and sometimes had the wrong sign.", "The highest power factor is sought among the dopings of 10¹⁷ to 10²¹ per cm³ that give the coefficient the carriers' own sign, and leave the Fermi level within 0.5 eV of the gap.", "Doping only moves the Fermi level in the static crystal's bands, which is crude at 10²¹ per cm³. Phonon drag and polarons are left out, and whether the crystal can be so doped or so heated isn't calculated."], "caution": "Some of these results are doubtful; see the notes after them.", "values": {"net_doping_per_cm3": [1e+18, 1e+19, 1e+20, 1e+21], "seebeck_coefficient_microvolt_per_K": {"300 K": [416, 224, 74, null], "600 K": [371, 308, 133, null], "900 K": [-50, 247, 176, null]}, "seebeck_coefficient_with_scattering_by_density_of_states_microvolt_per_K": {"300 K": [372, 184, null, null], "600 K": [421, 264, 96, null], "900 K": [238, 282, 133, null]}, "seebeck_coefficient_by_axis_microvolt_per_K": {"a": {"300 K": [416, 224, 74, null], "600 K": [398, 309, 133, null], "900 K": [16, 270, 176, null]}, "c": {"300 K": [null, null, null, null], "600 K": [329, 307, 133, null], "900 K": [null, 211, 175, null]}}, "conductivity_over_relaxation_time_1e18_per_ohm_m_s": {"300 K": [0.051, 0.51, 4.9, null], "600 K": [0.06, 0.5, 4.8, null], "900 K": [0.37, 0.6, 4.8, null]}, "conductivity_over_relaxation_time_by_axis_1e18_per_ohm_m_s": {"a": {"300 K": [0.048, 0.48, 4.6, null], "600 K": [0.055, 0.47, 4.6, null], "900 K": [0.31, 0.55, 4.5, null]}, "c": {"300 K": [null, null, 5.5, null], "600 K": [0.07, 0.56, 5.4, null], "900 K": [0.49, 0.69, 5.3, null]}}, "undoped_seebeck_coefficient_microvolt_per_K": {"300 K": null, "600 K": -133, "900 K": -112}, "undoped_seebeck_coefficient_with_scattering_by_density_of_states_microvolt_per_K": {"300 K": 433, "600 K": 277, "900 K": 210}, "undoped_seebeck_coefficient_by_axis_microvolt_per_K": {"a": {"300 K": -50, "600 K": -49, "900 K": -44}, "c": {"300 K": null, "600 K": -236, "900 K": -195}}, "undoped_conductivity_over_relaxation_time_1e18_per_ohm_m_s": {"300 K": 6.8e-05, "600 K": 0.036, "900 K": 0.37}, "undoped_conductivity_over_relaxation_time_by_axis_1e18_per_ohm_m_s": {"a": {"300 K": 5.6e-05, "600 K": 0.029, "900 K": 0.31}, "c": {"300 K": 9.2e-05, "600 K": 0.048, "900 K": 0.5}}, "undoped_carriers_of_each_sign_per_cm3": {"300 K": 590000000000000.0, "600 K": 3.2e+17, "900 K": 3.5e+18}, "fermi_level_below_the_valence_band_top_eV": {"300 K": [-0.06, 0.01, 0.14, null], "600 K": [-0.17, -0.05, 0.12, null], "900 K": [-0.2, -0.12, 0.09, null]}, "conductivity_mass_in_electron_masses": {"300 K": [0.55, 0.55, 0.57, null], "600 K": [0.57, 0.57, 0.58, null], "900 K": [0.58, 0.58, 0.59, null]}, "seebeck_mass_in_electron_masses": {"300 K": [0.55, 0.55, 0.55, null], "600 K": [0.55, 0.55, 0.56, null], "900 K": [0.56, 0.56, 0.56, null]}, "highest_power_factor_over_relaxation_time_1e10_W_per_m_K2_s": {"300 K": 3.1, "600 K": null, "900 K": 16}, "doping_at_that_power_factor_per_cm3": {"300 K": 4e+19, "600 K": null, "900 K": 2e+20}, "seebeck_coefficient_at_that_power_factor_microvolt_per_K": {"300 K": 131, "600 K": null, "900 K": 132}, "gap_of_these_bands_eV": 0.53}, "structure": {"cell": {"a": 2.915, "c": 11.409}, "sites": [["Zn", "2b", "1/3", "2/3", 0], ["Mo", "2b", "1/3", "2/3", 0.2294], ["N", "2b", "1/3", "2/3", 0.6125], ["N", "2b", "1/3", "2/3", 0.8355]], "relaxed_in": "r²SCAN", "starting_structure": "a calculated one from the Materials Project"}, "ground_state": {"method": "r²SCAN", "program": "dft", "energy_above_hull_meV_per_atom": 8, "magnetic_order": "none"}, "notes_on_the_results": {"notes": ["The bands are r²SCAN's, corrected by a fit to HSE06's own levels at 47 k-points. Near the edges the fit misses a point that is left out of it by about 1 meV, on average.", "The bands have a gap of 0.53 eV, against a gap of 0.06 eV in r²SCAN with spin–orbit coupling.", "Within 0.3 eV of their top, the valence bands have maxima at Γ (one valley).", "The sums count the calculated bands' states within 1.2 eV of the band edges, with BoltzTraP2's limit on the Fermi function's argument (fd._FD_XMAX) set to 60. For the second set, our script finds the mean squared velocity at each energy in bins of 0.005 meV, on up to eight randomly shifted k-meshes.", "BoltzTraP2 interpolated the bands from 489 k-points that symmetry leaves distinct, and misses further points near the edges by about 1 meV. The crystal's lattice planes lie up to 11.4 Å apart, so each k-point near a band edge was put on a line of 16 across the zone, at right angles to those planes. As a check, the sums were repeated with lines of half as many, and with a Fourier series that is smoother from one line to the next, each time with other random shifts. That changes the given tables of Seebeck coefficients and conductivities by 5% or less, with a coefficient's size taken as at least 86 μV/K and at most 500. Any that it changes by over 5%, or doesn't give, is null, as is an axis's coefficient wherever its conductivity is. So is any mass or power factor that rests on one, or itself changes by over 10%, or whose best doping isn't settled.", "The undoped crystal's own electrons and holes change the coefficient by 10 μV/K or more up to 10¹⁸ per cm³ at 600 K and up to 10¹⁹ at 900 K, and the second set's often at heavier doping and lower temperature too. Those values, of which some even have their sign reversed, hang on the gap, and on giving electrons and holes the same relaxation time.", "The undoped values hang on the gap, and the coefficient above all on the assumption that electrons and holes have the same relaxation time. At 600 and 900 K the two sets disagree even in its sign, so the bands alone don't settle it. At 300 K they hold only for a perfect crystal, since a real one's defects can outnumber so few carriers.", "A Seebeck coefficient is also null where the Fermi level would lie over 0.5 eV beyond the gap, which wasn't calculated.", "The remaining notes are on the crystal's structure and ground state.", "In r²SCAN, a gap as narrow as this crystal's is often half the real one, or less."]}, "run_times": {"this_property": ["r²SCAN+SOC single point with band energies, 5 runs (8 atoms, 300 k-points): from 10 s (bands at 36 k-points) to 37 s (bands at 167 k-points) on 16 vCPUs, summing to 1.9 min.", "r²SCAN+SOC single point with band energies, 2 runs (8 atoms, 300 k-points): 16 s (bands at 16 k-points) and 18 s (bands at 7 k-points) on 4 vCPUs (AMD EPYC).", "Gaussian-process model of a hybrid's correction to the bands, 3 runs: 1 s each on 4 vCPUs (AMD EPYC), summing to 3 s.", "HSE06+SOC single point with band energies, 2 runs (8 atoms, 98 k-points, light settings): 68 s (bands at 18 k-points) and 79 s (bands at 13 k-points) on 16 vCPUs (AMD EPYC).", "BoltzTraP2, band interpolation and Boltzmann transport, 3 runs (8 atoms, 8 bands): from 17 s (361 irreducible k-points) to 26 s (489 irreducible k-points) on 4 vCPUs, summing to 61 s.", "BoltzTraP2, band interpolation and search for valleys (8 atoms, 8 bands, 161 irreducible k-points): 6 s on 4 vCPUs (AMD EPYC).", "Together these used 76 vCPU-minutes."]}}